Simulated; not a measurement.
{"formula": "Tl4Y3ScS8", "space_group": "R-3m", "property": "electric field gradients and quadrupole couplings", "method": {"name": "r²SCAN+rVV10", "program": "dft", "known_error": "In our tests on 74 crystals, 83 quadrupole couplings of various elements lay typically 10% from the measured ones, and within 25% four times in five, though small ones can be far off."}, "notes": ["The gradients are for atoms at rest. Vzz is the tensor's principal value of largest size. A coupling is the size of eQVzz/h, for the isotope's tabulated quadrupole moment Q (Stone, IAEA, INDC(NDS)-0833, 2021). A site's number counts its element's sites in the structure's order.", "Spin–orbit coupling is left out, which can move the gradients at and beside Tl. In our tests it moved some heavy elements' by next to nothing, and Bi's in Bi₂Se₃ by over half.", "We haven't compared a gradient at Tl1 and Tl2 with measurement, so the known error doesn't cover it.", "The remaining notes are on the crystal's structure and ground state.", "The gap in r²SCAN+rVV10 is typically 20 to 30% too narrow, by our tests.", "With spin–orbit coupling a gap in r²SCAN+rVV10 is usually too narrow, so it needn't be nearer the real one than the gap without."], "structure": {"cell": {"a": 7.88, "c": 22.352}, "sites": [["Tl", "3a", 0, 0, 0], ["Tl", "9e", 0.5, 0, 0], ["Y", "9d", 0.5, 0, 0.5], ["Sc", "3b", 0, 0, 0.5], ["S", "6c", 0, 0, 0.2339], ["S", "18h", 0.1608, 0.8392, 0.5654]], "relaxed_in": "r²SCAN+rVV10", "starting_structure": "a calculated one from the Alexandria database"}, "values": {"sites": {"Tl1": {"Vzz_1e21_V_per_m2": -7.12, "asymmetry": 0.0}, "Tl2": {"Vzz_1e21_V_per_m2": -8.51, "asymmetry": 0.04}, "Y": {"Vzz_1e21_V_per_m2": 2.13, "asymmetry": 0.23}, "Sc": {"Vzz_1e21_V_per_m2": 0.25, "asymmetry": 0.0, "Vzz_axis": "along c", "isotope": "45Sc", "quadrupole_coupling_size_MHz": 1.35, "highest_NQR_line_MHz": 0.29}, "S1": {"Vzz_1e21_V_per_m2": 1.53, "asymmetry": 0.0, "isotope": "33S", "quadrupole_coupling_size_MHz": 2.57, "highest_NQR_line_MHz": 1.28}, "S2": {"Vzz_1e21_V_per_m2": 1.58, "asymmetry": 0.8, "isotope": "33S", "quadrupole_coupling_size_MHz": 2.65, "highest_NQR_line_MHz": 1.46}}}, "ground_state": {"method": "r²SCAN+rVV10", "program": "dft", "energy_above_hull_meV_per_atom": 9, "magnetic_order": "none"}, "run_times": {"this_property": ["r²SCAN+rVV10 single point with electric field gradients (16 atoms, 100 k-points): 25 s on 4 vCPUs (Intel Xeon)."]}}